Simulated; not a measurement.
{"material": "amorphous SiO₂/largely crystalline HfO₂ with an oxide layer of 75% La and 25% Al", "family": "dipole layers between amorphous silica and largely crystalline hafnia", "design": {"dopant": "La", "codopant": "Al", "share": 25}, "added_cations_1e14_per_cm2": {"Al": 1.81, "La": 5.44}, "method": "Learned potentials made this structure. NEP89 quenched the two films, and PET-MAD relaxed them, and then, with every mass set to 25 u, melted the middle of the stack at 5000 K, held it at 3200 K for 4.5 ps, cooled it to 1400 K in 9 ps and then to 100 K, and relaxed it. r²SCAN at 500 eV (PAW, Γ point, dipole correction) then relaxed it for up to 12 steps, towards 0.12 eV/Å. Atoms tagged 0 stayed where the potentials put them, and those tagged 2 moved as one body. The undoped stacks' and crystalline oxides' values were calculated beforehand in the DFT code, with the same PAW files. A threshold shift is the vacuum step of a blank, which is the same stack with a layer of HfO₂, less this stack's.", "check_against_measurements": "This method missed its check: for six elements, differences between mean shifts were 0.32 V off, where 0.25 was allowed and predicting no change gives 0.44. That supports a large change's direction, and not its size. The other quantities are unchecked. Measured with Al alone, in other stacks: +40 mV for each 10¹⁴/cm² (Suarez-Segovia et al., IEEE Electron Device Letters), and +0.12 V for 0.56 nm of its oxide (Zheng et al., IEEE Transactions on Electron Devices, 2022).", "limits": "There is no silicon channel, gate metal or fixed charge, and the layer was put at the interface by hand. The potentials have no explicit long-range electrostatics. PET-MAD's energies favour large dipoles more than r²SCAN's do, so it probably exaggerates differences between layers. The slab's free faces can set its gap. The melt's height is fixed by an assumed volume for each oxide, which the added thickness mostly repeats.", "note": "This is one small glass. Its step scatters from glass to glass by 0.6 to 1.2 V, depending on the layer, so only the mean of many is a prediction. A state's shares are as the DFT code divides it among the atoms, and another division would give other shares.", "zero_of_the_shifts": "The blank only adds HfO₂ to HfO₂, which should shift nothing, yet its vacuum step lies 0.26 ± 0.05 V from that of the stack with no layer, for an unknown cause. So the zero of these shifts is unsure by about that much, and those from the blank were mostly more negative than the measured ones.", "threshold_shift_of_all_cells_V": {"mean": -0.486, "standard_error": 0.073, "cells": 128, "mean_from_the_stack_with_no_layer": -0.221}, "r2SCAN": {"vacuum_step_hafnia_less_silica_eV": -1.722, "slab_gap_eV": 3.667, "highest_filled_state_shares": {"O": 0.94, "Si": 0.0, "Hf": 0.05, "La": 0.01, "Al": 0.0}, "lowest_empty_state_shares": {"O": 0.43, "Si": 0.0, "Hf": 0.56, "La": 0.01, "Al": 0.0}, "threshold_shift_V": -0.277, "largest_force_left_eV_per_angstrom": 2.307, "dopants": {"Al": {"effective_coordination_number": 3.97, "oxygen_bond_angstrom": 1.763, "share_of_its_oxygens_on_Si": 0.88, "share_of_its_oxygens_on_Hf": 0.12}, "La": {"effective_coordination_number": 5.07, "oxygen_bond_angstrom": 2.403, "share_of_its_oxygens_on_Si": 0.5, "share_of_its_oxygens_on_Hf": 0.54}}, "Si_O_Si_bridges": 39, "oxygens_on_one_Si": 18, "O_O_bonds": 0}, "HSE06_on_that_structure": {"vacuum_step_hafnia_less_silica_eV": -1.867, "slab_gap_eV": 4.679}, "structure_from_the_learned_potentials": {"cell_angstrom": [10.5, 10.5, 29.0], "elements": "O O O O Si O O Si O O O Si O O Si O O Si O O O O O O O O O O Si O Si O Si O O Si O Si O O O O Si O Si O O Si O O Si Si Si O O Si O O O O O Si Si O Si Si O Si Si Si O O O O O O O O O O O Hf Hf O Hf Hf O O O O O O O O O O O O O Hf O Hf O Hf O O O Hf O O O O Hf O O O O O Hf O Hf O Hf Hf Hf Hf Hf Hf Hf Hf O O O Hf Hf O O Hf O O O Hf O Hf La O Al La Al O O La O O O La O La O O O La O O", "tags": "10111101010011110011001101001001100010001001010101010111000000010100100111211111222121211122212122222212121112221111221211211111212212222222111211111111111111111111", "positions_angstrom": [[0.526, 9.302, 14.098], [8.316, 8.392, 5.332], [4.887, 2.768, 12.238], [1.044, 5.97, 12.445], [1.293, 4.571, 13.192], [9.548, 6.063, 10.054], [6.318, 6.711, 5.154], [4.034, 1.45, 11.789], [1.421, 1.264, 5.408], [4.269, 1.309, 10.191], [6.534, 1.057, 5.833], [5.37, 5.598, 5.846], [8.348, 9.044, 9.864], [4.201, 5.458, 9.682], [7.493, 10.102, 10.797], [10.032, 1.94, 11.784], [9.181, 1.003, 5.474], [1.27, 0.757, 8.705], [6.034, 9.889, 10.184], [6.65, 1.681, 13.973], [0.269, 9.429, 5.609], [5.67, 9.144, 5.641], [7.329, 9.839, 12.383], [2.967, 7.54, 8.503], [2.613, 5.385, 7.449], [6.175, 4.212, 14.066], [7.86, 4.992, 8.01], [8.038, 2.604, 7.191], [6.329, 2.994, 13.036], [3.978, 0.631, 5.609], [2.709, 4.539, 6.065], [4.959, 6.681, 13.136], [2.28, 8.543, 9.559], [3.137, 3.019, 6.362], [5.168, 0.045, 7.906], [8.206, 8.943, 8.233], [1.218, 9.729, 9.234], [0.126, 0.5, 5.991], [1.202, 4.577, 5.472], [2.591, 0.856, 7.778], [2.372, 1.362, 12.125], [9.595, 8.329, 7.654], [6.825, 8.054, 5.915], [3.602, 9.374, 10.037], [2.78, 1.459, 6.277], [1.234, 1.886, 9.823], [8.992, 4.563, 5.67], [3.937, 1.827, 17.052], [10.44, 6.802, 5.68], [2.836, 4.68, 13.635], [10.389, 5.257, 6.153], [10.074, 7.998, 14.18], [3.793, 6.082, 8.289], [3.238, 0.77, 16.064], [9.132, 3.529, 9.788], [8.682, 2.501, 10.969], [3.939, 5.173, 5.177], [8.042, 10.459, 7.667], [7.034, 8.044, 7.544], [0.086, 0.824, 7.604], [4.993, 6.322, 7.246], [9.786, 8.22, 6.039], [7.77, 4.099, 6.66], [8.618, 8.299, 14.86], [9.235, 4.966, 8.88], [4.721, 10.407, 9.46], [6.305, 4.276, 6.002], [5.329, 0.082, 6.283], [1.092, 2.172, 11.4], [7.97, 1.132, 6.556], [10.423, 5.112, 7.788], [1.546, 7.686, 10.725], [4.636, 3.665, 20.246], [10.105, 3.381, 20.178], [5.823, 7.102, 23.792], [1.978, 4.268, 19.544], [9.878, 7.152, 20.269], [4.192, 7.163, 20.157], [1.807, 10.409, 19.899], [8.413, 9.07, 19.115], [8.586, 1.851, 22.03], [1.866, 8.848, 23.418], [4.452, 0.099, 22.319], [3.265, 8.914, 17.702], [9.699, 3.601, 22.319], [6.863, 4.965, 19.787], [5.864, 5.345, 21.836], [7.142, 2.753, 19.367], [4.805, 10.416, 20.158], [3.08, 6.08, 17.423], [8.265, 7.097, 23.844], [3.013, 0.098, 23.843], [3.337, 5.349, 22.031], [5.526, 5.087, 18.35], [0.572, 7.1, 23.79], [6.03, 8.865, 17.952], [5.823, 3.598, 23.794], [0.615, 8.847, 21.833], [3.014, 3.598, 23.846], [1.865, 5.348, 23.418], [8.264, 0.098, 23.842], [7.118, 8.847, 23.42], [0.53, 1.824, 18.205], [1.866, 1.846, 23.418], [8.155, 5.276, 15.45], [0.614, 5.349, 21.832], [5.773, 9.654, 14.987], [10.461, 9.034, 19.576], [0.13, 8.918, 17.547], [3.336, 1.85, 22.03], [8.588, 8.848, 22.029], [8.585, 5.35, 22.028], [0.038, 5.365, 19.548], [0.394, 5.864, 17.604], [1.395, 3.676, 11.805], [9.708, 0.42, 20.143], [8.264, 3.6, 23.846], [5.864, 1.84, 21.836], [1.606, 7.552, 17.047], [0.613, 1.84, 21.834], [3.675, 5.389, 19.186], [8.157, 1.086, 17.264], [7.116, 1.847, 23.42], [6.648, 8.701, 19.827], [9.946, 4.947, 16.005], [3.151, 8.98, 19.633], [1.513, 2.103, 19.772], [9.118, 2.053, 18.724], [4.451, 3.6, 22.322], [5.314, 1.875, 19.58], [3.014, 7.098, 23.844], [5.864, 8.846, 21.836], [4.556, 0.237, 12.739], [9.702, 0.099, 22.317], [7.116, 5.348, 23.42], [3.336, 8.848, 22.029], [0.573, 3.6, 23.788], [4.451, 7.1, 22.319], [5.824, 0.1, 23.792], [0.572, 0.099, 23.79], [1.655, 7.655, 19.256], [4.834, 8.558, 16.349], [9.568, 7.473, 12.686], [9.702, 7.099, 22.317], [4.137, 5.339, 15.356], [0.305, 6.933, 15.266], [0.02, 6.849, 11.305], [8.244, 9.405, 16.828], [6.169, 0.024, 13.528], [9.197, 3.411, 17.062], [6.964, 6.9, 20.123], [6.986, 3.067, 16.298], [7.999, 1.118, 10.466], [5.754, 6.936, 15.829], [7.593, 3.208, 11.988], [7.114, 6.672, 13.85], [4.271, 3.231, 16.322], [2.575, 10.065, 14.279], [5.471, 1.425, 17.589], [8.622, 5.088, 19.018], [2.998, 8.029, 15.407], [3.462, 6.095, 11.716], [3.334, 1.977, 18.618], [0.315, 4.118, 14.373]]}, "structure_after_r2SCAN": {"cell_angstrom": [10.5, 10.5, 29.0], "elements": "O O O O Si O O Si O O O Si O O Si O O Si O O O O O O O O O O Si O Si O Si O O Si O Si O O O O Si O Si O O Si O O Si Si Si O O Si O O O O O Si Si O Si Si O Si Si Si O O O O O O O O O O O Hf Hf O Hf Hf O O O O O O O O O O O O O Hf O Hf O Hf O O O Hf O O O O Hf O O O O O Hf O Hf O Hf Hf Hf Hf Hf Hf Hf Hf O O O Hf Hf O O Hf O O O Hf O Hf La O Al La Al O O La O O O La O La O O O La O O", "tags": "10111101010011110011001101001001100010001001010101010111000000010100100111211111222121211122212122222212121112221111221211211111212212222222111211111111111111111111", "positions_angstrom": [[0.955, 9.613, 13.812], [8.316, 8.392, 5.332], [5.104, 2.71, 12.233], [1.296, 6.091, 12.267], [1.906, 4.719, 12.76], [9.552, 6.06, 10.06], [6.318, 6.711, 5.154], [4.142, 1.467, 11.837], [1.421, 1.264, 5.408], [4.255, 1.281, 10.225], [6.534, 1.057, 5.833], [5.37, 5.598, 5.846], [8.358, 9.002, 9.845], [4.129, 5.618, 9.746], [7.592, 10.113, 10.767], [10.148, 2.033, 11.831], [9.181, 1.003, 5.474], [1.27, 0.757, 8.705], [6.084, 9.966, 10.214], [6.94, 1.614, 13.803], [0.269, 9.429, 5.609], [5.67, 9.144, 5.641], [7.473, 9.738, 12.327], [3.064, 7.625, 8.254], [2.613, 5.385, 7.449], [6.418, 4.165, 14.065], [7.86, 4.992, 8.01], [8.038, 2.604, 7.191], [6.557, 2.965, 12.994], [3.978, 0.631, 5.609], [2.709, 4.539, 6.065], [5.544, 6.832, 12.837], [2.321, 8.557, 9.322], [3.137, 3.019, 6.362], [5.168, 0.045, 7.906], [8.206, 8.943, 8.233], [1.238, 9.712, 9.121], [0.126, 0.5, 5.991], [1.202, 4.577, 5.472], [2.591, 0.856, 7.778], [2.501, 1.479, 12.243], [9.595, 8.329, 7.654], [6.825, 8.054, 5.915], [3.658, 9.313, 9.957], [2.78, 1.459, 6.277], [1.29, 1.788, 9.889], [8.992, 4.563, 5.67], [4.504, 2.589, 16.903], [10.44, 6.802, 5.68], [3.487, 4.957, 12.786], [10.389, 5.257, 6.153], [10.534, 8.312, 13.919], [3.793, 6.082, 8.289], [3.786, 1.928, 15.663], [9.231, 3.505, 9.721], [8.819, 2.521, 10.948], [3.939, 5.173, 5.177], [8.042, 10.459, 7.667], [7.034, 8.044, 7.544], [0.086, 0.824, 7.604], [4.993, 6.322, 7.246], [9.786, 8.22, 6.039], [7.77, 4.099, 6.66], [9.118, 8.532, 14.682], [9.235, 4.966, 8.88], [4.76, 10.425, 9.462], [6.305, 4.276, 6.002], [5.329, 0.082, 6.283], [1.211, 2.197, 11.434], [7.97, 1.132, 6.556], [10.423, 5.112, 7.788], [1.596, 7.635, 10.397], [5.457, 3.992, 19.777], [10.92, 3.74, 19.721], [6.59, 7.423, 23.329], [2.852, 4.677, 19.028], [10.704, 7.503, 19.798], [4.962, 7.447, 19.64], [2.54, 10.672, 19.446], [9.041, 9.464, 18.548], [9.353, 2.172, 21.567], [2.633, 9.168, 22.956], [5.219, 0.42, 21.856], [3.773, 9.544, 17.031], [10.467, 3.922, 21.856], [7.873, 5.384, 19.491], [6.631, 5.666, 21.373], [7.986, 3.161, 19.002], [5.61, 10.733, 19.681], [4.139, 6.841, 16.957], [9.032, 7.418, 23.382], [3.78, 0.419, 23.38], [4.104, 5.67, 21.568], [6.65, 5.561, 18.006], [1.34, 7.421, 23.328], [6.495, 8.98, 17.631], [6.59, 3.919, 23.331], [1.383, 9.168, 21.371], [3.781, 3.919, 23.384], [2.632, 5.669, 22.956], [9.032, 0.419, 23.38], [7.885, 9.168, 22.957], [1.297, 2.115, 17.754], [2.633, 2.167, 22.956], [8.989, 5.399, 14.768], [1.381, 5.67, 21.369], [6.223, 9.628, 14.928], [11.152, 9.372, 19.038], [0.828, 9.302, 17.021], [4.104, 2.171, 21.567], [9.355, 9.169, 21.567], [9.352, 5.67, 21.566], [0.954, 5.709, 19.106], [1.352, 6.062, 17.116], [1.544, 3.732, 11.542], [10.461, 0.741, 19.685], [9.032, 3.921, 23.383], [6.631, 2.161, 21.374], [2.184, 7.859, 16.566], [1.38, 2.16, 21.372], [4.619, 5.629, 18.543], [8.762, 1.552, 16.868], [7.884, 2.168, 22.958], [7.35, 8.994, 19.404], [10.753, 5.213, 15.542], [3.916, 9.333, 18.991], [2.21, 2.356, 19.376], [9.869, 2.383, 18.24], [5.218, 3.921, 21.86], [6.155, 2.232, 19.202], [3.781, 7.419, 23.381], [6.632, 9.167, 21.373], [4.659, 0.212, 12.762], [10.469, 0.42, 21.854], [7.884, 5.669, 22.958], [4.104, 9.169, 21.566], [1.34, 3.921, 23.325], [5.219, 7.421, 21.857], [6.591, 0.42, 23.329], [1.34, 0.42, 23.328], [2.402, 8.036, 18.701], [5.308, 8.308, 16.141], [9.93, 7.751, 12.47], [10.469, 7.42, 21.854], [4.518, 5.521, 14.74], [0.83, 7.23, 14.912], [0.201, 6.869, 11.144], [8.45, 9.949, 16.306], [6.343, 0.006, 13.442], [9.954, 3.82, 16.708], [7.9, 7.299, 19.917], [7.601, 3.969, 16.249], [8.153, 1.108, 10.479], [6.375, 6.784, 15.426], [7.74, 3.294, 11.901], [7.675, 6.906, 13.482], [4.585, 4.292, 16.861], [2.91, 10.527, 14.661], [6.116, 2.142, 17.113], [9.527, 5.548, 18.537], [3.514, 8.173, 14.926], [3.822, 6.957, 11.544], [4.048, 2.186, 18.481], [1.413, 4.259, 14.234]]}, "run_times": ["melt and quench of 2 cells with the learned potential PET-MAD, 64 runs (164 atoms): 2,437 to 4,564 s each on 4 vCPUs (AMD EPYC, Intel Xeon).", "r²SCAN relaxation, 128 runs (164 atoms): 139 to 1,220 s each on 16 vCPUs (AMD EPYC, Intel Xeon).", "HSE06 single point, 4 runs (164 atoms): 522 to 1,167 s each on 16 vCPUs (AMD EPYC, Intel Xeon)."]}